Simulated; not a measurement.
{"title": "In (adatom) + Si (top layer) → In (top layer) + Si (adatom), on Si(001)-2×1, with its path", "sort": "an adatom's exchange into the top layer", "process": "epitaxy on Si from the vapour, or its doping, pretreatment or contamination", "equation": "In (adatom) + Si (top layer) → In (top layer) + Si (adatom)", "surface": "Si(001)-2×1: rows of dimers, eight to a cell. It is clean. Before the step it holds one adatom, in the lowest place that was found outside the top layer. The displaced atom ends wherever the lowest path that was found leaves it, which needn't be its own lowest place.", "series": [{"series": "an adatom's exchange into the top layer, as the dopant changes (crystal: Si; face: (001)-2×1; cover: none)", "what_changes": "the dopant", "here": "In"}, {"series": "an adatom's exchange into the top layer, as the crystal changes (dopant: In; face: (001)-2×1; cover: none)", "what_changes": "the crystal", "here": "Si"}, {"series": "an adatom's exchange into the top layer, as the crystal changes (dopant: In; face: (001)-2×1; cover: none; strain: that of growth on Si)", "what_changes": "the crystal", "here": "Si"}, {"series": "an adatom's exchange into the top layer, as the strain changes (dopant: In; crystal: Si; face: (001)-2×1; cover: none)", "what_changes": "the strain", "here": "none"}, {"series": "an adatom's exchange into the top layer, as the top layers change (dopant: In; crystal: Si; face: (001)-2×1; cover: none)", "what_changes": "the top layers", "here": "the crystal's own"}], "method": {"slab": "The slab has 7 atomic layers, and was built at the bulk's r²SCAN+rVV10 lattice constants. Its lowest two layers are held, as is the underside's ending of H. The top's reconstruction and cover were chosen, and weren't tested against others. For this record DFT relaxed all but the 64 held atoms of the slab's 145 (InSi₁₁₂H₃₂), in a periodic cell of 15.37 by 15.37 Å at 90° (2.36 nm²) that is 22.5 Å high.", "dft": "Plane-wave PAW DFT in our DFT code, with a cutoff of 510 eV (around which the plane waves fade out), the single k-point (0.25, 0.25), Gaussian smearing of 0.02 eV and a dipole correction. Structures were converged on r²SCAN+rVV10's own forces, to 0.03 eV/Å unless a doubt says otherwise, by our optimiser, in which a learned potential only chooses the next point. Each energy is then a single point with a search for lower electronic states, magnetic ones included. The values in HSE06-D3(BJ), rev-vdW-DF2 and RPBE are such single points on r²SCAN+rVV10's structures, and not those methods' own minima or saddles. RPBE has no dispersion term, so can put a state that dispersion binds, as it does a large adsorbed molecule, far too high.", "search": "Paths were searched with the potential PET-MAD (PET-MAD-S 1.6, learned from r²SCAN without spin), with D3(BJ) added. It relaxed 48 chains of images to 4 given ends, and found 47 paths, repeats included. 5 of the lowest paths were then tried in DFT. A path, or another reaction altogether, may exist.", "zero_point_terms": "They are harmonic, from the vibrations of 6 atoms at and around the reacting bonds, with all the others held. Each is for r²SCAN+rVV10's own states, and needn't suit a method whose value is between others. ", "warnings": "The optimiser's points go through the program's interface for dynamics, which can warn of a trajectory's energy whenever the search jumps to an unrelated structure. A real change of electronic state at a given structure shows against its single point, and is then listed as a doubt."}, "known_errors": ["This sort of step hasn't been checked against measurements. Where 17 of our saddles' energies from the gas were set against experiments, mostly for small molecules on silicon and metals, r²SCAN+rVV10 was off by 0.38 eV on average (70% of their mean size), and too low in 16. On the same structures the error was 0.30 eV (55%) in rev-vdW-DF2, 0.28 eV (51%) in RPBE.", "In 94 random steps of this kind, a second search with two to four times the tries found a path more than 0.1 eV lower, or one with no barrier, in 6, where barriers averaged 1.0 eV. Six slower ones hadn't ended, and neither search can find a mechanism that wasn't among its routes.", "On our structures, mostly of non-metals, VASP's single points repeated 133 of r²SCAN+rVV10's barriers to 0.008 eV on average (1% of their mean size), and 159 reaction energies to 0.012 eV (1%). A finer k-mesh moved such values by under 0.01 eV on average (under 1%), and by 0.17 eV at most.", "Energies are electronic ones, extrapolated to no smearing, with no zero-point, thermal or entropy terms and no spin–orbit coupling. They hold for this slab and coverage, and the slab's size wasn't varied for this case."], "doubts": ["Some of these results are doubtful; see the notes after them."], "reacting_bonds": {"where_the_product's_search_began": "the In adatom takes a top Si atom's place, and pushes it out onto the surface"}, "outcome": "No path for this step was found, so the barrier is unknown. One search ended thus: “The search hadn't ended after 540 DFT calculations.” The surface after the step is the product that the potential put first, relaxed by DFT. The lowest product found is another.", "values": [{"quantity": "barrier", "definition": "No path was found.", "eV": null}, {"quantity": "reaction energy", "definition": "The energy of the surface after the step less that of the surface before the step. It's negative where the step releases energy.", "eV": {"r²SCAN+rVV10": 0.7, "HSE06-D3(BJ)": 0.83, "rev-vdW-DF2": 1.02, "RPBE": 1.13}, "agreement": "The slab's 3 methods with dispersion agree on the sign, and span 0.32 eV, or 46% of r²SCAN+rVV10's value. RPBE, without dispersion, has the same sign as r²SCAN+rVV10.", "zero_point_term_to_add_eV": {"r²SCAN+rVV10": 0.0}}, {"quantity": "reaction energy to the lowest product found", "definition": "The same equation's energy, to the lowest product found, which DFT relaxed from a like state that this or another case had reached on the same face. This case's series take this value. In it Si11 is bonded to Si7, Si3 and Si19; In145 is bonded to Si23, Si27 and Si12.", "eV": {"r²SCAN+rVV10": 0.5, "HSE06-D3(BJ)": 0.59, "rev-vdW-DF2": 0.85, "RPBE": 0.96}, "agreement": "The slab's 3 methods with dispersion agree on the sign, and span 0.35 eV, or 70% of r²SCAN+rVV10's value. RPBE, without dispersion, has the same sign as r²SCAN+rVV10."}], "notes": ["HSE06-D3(BJ)'s values are less sure, since the program warned of the surface before the step and the surface after the step (dispersion reference change)."], "states": {"about": "All of these are r²SCAN+rVV10's, unless a key names another method. An atom's number is its place in the cell, and a bonded neighbour is any atom within about 1.3 times the sum of the covalent radii, which at a saddle can be a mere contact. Energies count from the surface before the step, with any arriving gas far away. Bader's charges are left out where their basins were doubtful, and on a slab with covalent bonds between like atoms, where their signs can mislead. Löwdin's are on another scale, and are too positive by the electrons that their orbitals miss, as their mean shows. Atoms' moments are Hirshfeld's. A slab's gap and edges are those of the whole thin slab at its k-points, surface states and underside included, so they aren't the material's own. Those points omit Γ, so they can overstate even the slab's gap, and serve only to compare states. The dipole is the whole cell's, and is positive where its positive end is on top.", "in_order": [{"state": "the surface before the step", "is": "a minimum", "energy_eV": 0.0, "bonded_neighbours_Å": {"Si11": "Si23 2.35, Si27 2.36, Si12 2.42, In145 2.74", "In145": "Si15 2.72, Si11 2.74, Si27 3.06"}, "loewdin_charges_e": {"Si11": 0.07, "In145": 0.3, "mean of all atoms": 0.04}, "moments_muB": {"cell": 1.0, "Si16": 0.54}, "gap_eV": {"r²SCAN+rVV10": 0.46, "HSE06-D3(BJ)": 0.79}, "band_edges_from_the_vacuum_eV": {"r²SCAN+rVV10": {"highest_filled": -4.98, "lowest_empty": -4.52}, "HSE06-D3(BJ)": {"highest_filled": -5.08, "lowest_empty": -4.29}}, "dipole_e_Å": -0.04}, {"state": "the surface after the step", "is": "a minimum", "energy_eV": 0.7, "bonded_neighbours_Å": {"Si11": "Si10 2.36, Si6 2.37, Si22 2.42", "In145": "Si27 2.57, Si23 2.58, Si12 2.63"}, "loewdin_charges_e": {"Si11": -0.02, "In145": 0.24, "mean of all atoms": 0.04}, "moments_muB": {"cell": -1.0, "Si5": 0.54, "Si9": -0.54, "Si7": -0.45}, "gap_eV": {"r²SCAN+rVV10": 0.45, "HSE06-D3(BJ)": 0.72}, "band_edges_from_the_vacuum_eV": {"r²SCAN+rVV10": {"highest_filled": -5.09, "lowest_empty": -4.63}, "HSE06-D3(BJ)": {"highest_filled": -5.22, "lowest_empty": -4.5}}, "dipole_e_Å": -0.11, "other_bonds_since_the_reactants": "Si6–Si11, Si10–Si11, Si11–Si22, Si12–In145 and Si23–In145 formed, and Si11–Si12, Si11–Si23, Si11–Si27, Si11–In145 and Si15–In145 parted"}]}, "structures": {"about": "Positions in Å of the reacting groups and the atoms that hold them, with the vacuum along +z. The slab is periodic in its plane, so two bonded atoms may be printed a cell apart. The minima and saddles are r²SCAN+rVV10's.", "the surface before the step": "Si6 2.85 3.85 14.54; Si10 3.23 7.69 15.27; Si11 8.61 7.69 14.73; Si12 10.96 7.72 15.30; Si15 8.47 11.49 14.93; Si22 3.74 5.88 13.80; Si23 7.80 5.68 13.82; Si27 7.82 9.62 13.63; In145 7.91 9.49 16.68", "the surface after the step": "Si6 3.07 3.98 15.01; Si10 3.00 7.51 15.02; Si11 4.34 5.78 15.90; Si12 11.33 7.73 15.44; Si15 8.31 11.58 15.25; Si22 3.80 5.75 13.54; Si23 7.67 5.69 13.79; Si27 7.76 9.77 13.83; In145 8.74 7.70 14.99"}, "notes_on_the_results": {"doubts": ["The program warned of the lowest product in HSE06-D3(BJ) (dispersion reference change).", "The program warned of the electronic state or energy of the surface after the step (changed order)."]}, "run_times": ["relaxations with the learned potential PET-MAD and D3(BJ), 5 runs (145 atoms): 86 to 298 s each on 8 vCPUs (AMD EPYC).", "r²SCAN+rVV10 relaxation in our DFT code, with the learned potential PET-MAD choosing the steps, 12 runs (145 atoms): 192 to 823 s each on 16 vCPUs (AMD EPYC).", "r²SCAN+rVV10 single point in our DFT code, with a search for lower electronic states, 12 runs (145 atoms): 108 to 424 s each on 16 vCPUs (AMD EPYC, Intel Xeon).", "search for the step's paths with the learned potential PET-MAD and D3(BJ), 2 runs (145 atoms): 7,314 to 7,678 s each on 16 vCPUs (AMD EPYC).", "r²SCAN+rVV10 search for saddles and their ends in our DFT code, with the learned potential PET-MAD choosing the steps, 2 runs (145 atoms): 38,683 to 50,393 s each on 16 vCPUs (AMD EPYC, Intel Xeon).", "search for the lowest product with the learned potential PET-MAD and D3(BJ) (145 atoms): 130 s on 16 vCPUs (AMD EPYC).", "rev-vdW-DF2 single point in our DFT code, with a search for lower electronic states, 3 runs (145 atoms): 101 to 207 s each on 16 vCPUs (AMD EPYC).", "RPBE single point in our DFT code, with a search for lower electronic states, 3 runs (145 atoms): 126 to 147 s each on 16 vCPUs (AMD EPYC).", "HSE06-D3(BJ) single point in our DFT code, with a search for lower electronic states (145 atoms): 26 s on one H100.", "HSE06-D3(BJ) single point in our DFT code, with a search for lower electronic states, 2 runs (145 atoms): 18 to 25 s each on one H200.", "r²SCAN+rVV10 force constants by finite differences in our DFT code, 2 runs (145 atoms): 822 to 857 s each on 16 vCPUs (AMD EPYC)."]}